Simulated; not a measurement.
{"formula": "MgPTe3", "space_group": "R-3", "property": "effective masses", "method": {"name": "r²SCAN+rVV10 without spin–orbit coupling or phonons, as the bare bands' conductivity masses, averaged over each edge's carriers at 300 K", "program": "The DFT code and BoltzTraP2 26.3.1", "known_error": "In our tests against HSE06 with spin–orbit coupling, r²SCAN's mean masses were 8% off for the electrons of 12 semiconductors and 13% off for the holes of nine, which were mostly too light."}, "notes": ["A carrier's mass is the harmonic mean over directions.", "The distance to the next band is the least at one k-point, among the states within 0.1 eV of the edge.", "Spin–orbit coupling on its heavy atoms can change the masses markedly.", "Coordinates of k are in the reciprocal axes of the conventional cell.", "The remaining notes are on the crystal's structure and ground state.", "The gap in r²SCAN+rVV10 is typically 20 to 30% too narrow, by our tests."], "structure": {"cell": {"a": 6.971, "c": 21.363}, "sites": [["Mg", "6c", 0, 0, 0.1707], ["P", "6c", 0, 0, 0.4473], ["Te", "18f", 0.0044, 0.3248, 0.0805]], "relaxed_in": "r²SCAN+rVV10", "starting_structure": "a calculated one from the Alexandria database"}, "values": {"electron_mass_mₑ": 0.71, "electron_masses_by_direction_mₑ": {"in the ab plane": 0.48, "along c": 12}, "electron_density_of_states_mass_mₑ": 2.7, "effective_density_of_conduction_states_at_300_K_per_cm3": 1.1e+20, "conduction_bottom_at": "near k = (0.33, 0.33, 0.5)", "distance_to_the_next_conduction_band_eV": 0.17, "hole_mass_mₑ": 0.84, "hole_masses_by_direction_mₑ": {"in the ab plane": 0.58, "along c": 8.1}, "hole_density_of_states_mass_mₑ": 3.9, "effective_density_of_valence_states_at_300_K_per_cm3": 2e+20, "valence_top_at": "near k = (0.33, 0.33, 0.5)", "distance_to_the_next_valence_band_eV": 0.06}, "ground_state": {"method": "r²SCAN+rVV10", "program": "dft", "energy_above_hull_meV_per_atom": 47, "magnetic_order": "none"}, "run_times": {"this_property": ["r²SCAN+rVV10 single point with band energies, 2 runs (10 atoms, 50 k-points): 9 s (bands at 2 k-points) and 13 s (bands at 35 k-points) on 4 vCPUs (AMD EPYC).", "r²SCAN+rVV10 single point with band energies, 5 runs (10 atoms, 50 k-points): from 13 s (bands at 274 k-points) to 20 s (bands at 320 k-points) on 16 vCPUs (AMD EPYC), summing to 85 s.", "BoltzTraP2, band interpolation and Boltzmann transport (10 atoms, 6 bands, 787 irreducible k-points): 25 s on 4 vCPUs (AMD EPYC).", "Together these used 26 vCPU-minutes."]}}